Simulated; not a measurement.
{"formula": "C2H3AgN6O2", "space_group": "P2_1/c", "property": "electric field gradients and quadrupole couplings", "method": {"name": "r²SCAN+rVV10", "program": "dft", "known_error": "In our tests on 74 crystals, 83 quadrupole couplings of various elements lay typically 10% from the measured ones, and within 25% four times in five, though small ones can be far off."}, "notes": ["The gradients are for atoms at rest. Vzz is the tensor's principal value of largest size. A coupling is the size of eQVzz/h, for the isotope's tabulated quadrupole moment Q (Stone, IAEA, INDC(NDS)-0833, 2021). A site's number counts its element's sites in the structure's order.", "Our tests had no ²H, and no ¹⁴N in a molecule. Where water or a CH₃, NH₃ or NH₄ group turns, a measured coupling is an average, and can be far smaller.", "The remaining notes are on the crystal's structure and ground state.", "r²SCAN+rVV10 puts Cu's and Ag's filled d levels too high, so such a compound's gap is typically 0.6 to 1.1 eV too narrow, and can close."], "caution": "Some of these results are doubtful; see the notes after them.", "structure": {"cell": {"a": 10.647, "b": 8.397, "c": 6.208, "beta": 102.26}, "sites": [["Ag", "4e", 0.0357, 0.0558, 0.2248], ["C", "4e", 0.2555, 0.5065, 0.237], ["C", "4e", 0.483, 0.088, 0.7548], ["O", "4e", 0.0952, 0.737, 0.0712], ["O", "4e", 0.2358, 0.5891, 0.7356], ["N", "4e", 0.1437, 0.0701, 0.7264], ["N", "4e", 0.1731, 0.2271, 0.7401], ["N", "4e", 0.2045, 0.7304, 0.686], ["N", "4e", 0.2942, 0.2502, 0.7546], ["N", "4e", 0.2921, 0.6607, 0.2575], ["N", "4e", 0.3476, 0.1064, 0.7533], ["H", "4e", 0.4592, 0.65, 0.6044], ["H", "4e", 0.5058, 0.5382, 0.2641], ["H", "4e", 0.5035, 0.1373, 0.604]], "relaxed_in": "r²SCAN+rVV10", "starting_structure": "a measured one from the Crystallography Open Database"}, "values": {"sites": {"Ag": {"Vzz_1e21_V_per_m2": 13.2, "asymmetry": 0.96}, "C1": {"Vzz_1e21_V_per_m2": -1.17, "asymmetry": 0.68}, "C2": {"Vzz_1e21_V_per_m2": 4.18, "asymmetry": 0.07}, "O1": {"Vzz_1e21_V_per_m2": 21.4, "asymmetry": 0.8, "isotope": "17O", "quadrupole_coupling_size_MHz": 13.3, "highest_NQR_line_MHz": 3.62}, "O2": {"Vzz_1e21_V_per_m2": 21.5, "asymmetry": 0.78, "isotope": "17O", "quadrupole_coupling_size_MHz": 13.3, "highest_NQR_line_MHz": 3.65}, "N1": {"Vzz_1e21_V_per_m2": 6.81, "asymmetry": 0.83, "Vzz_axis": "at 49° to its shortest bond (to C)", "isotope": "14N", "quadrupole_coupling_size_MHz": 3.36, "highest_NQR_line_MHz": 3.22}, "N2": {"Vzz_1e21_V_per_m2": -7.5, "asymmetry": 0.75, "Vzz_axis": "at 52° to its shortest bond (to N)", "isotope": "14N", "quadrupole_coupling_size_MHz": 3.71, "highest_NQR_line_MHz": 3.48}, "N3": {"Vzz_1e21_V_per_m2": 1.45, "asymmetry": 0.98, "isotope": "14N", "quadrupole_coupling_size_MHz": 0.714, "highest_NQR_line_MHz": 0.711}, "N4": {"Vzz_1e21_V_per_m2": -8.59, "asymmetry": 0.72, "Vzz_axis": "at 47° to its shortest bond (to N)", "isotope": "14N", "quadrupole_coupling_size_MHz": 4.24, "highest_NQR_line_MHz": 3.95}, "N5": {"Vzz_1e21_V_per_m2": 9.96, "asymmetry": 0.21, "Vzz_axis": "at 22° to its shortest bond (to N)", "isotope": "14N", "quadrupole_coupling_size_MHz": 4.92, "highest_NQR_line_MHz": 3.95}, "N6": {"Vzz_1e21_V_per_m2": -6.2, "asymmetry": 0.53, "Vzz_axis": "at 89° to its shortest bond (to N)", "isotope": "14N", "quadrupole_coupling_size_MHz": 3.06, "highest_NQR_line_MHz": 2.7}, "H1": {"Vzz_1e21_V_per_m2": 2.69, "asymmetry": 0.08, "isotope": "2H", "quadrupole_coupling_size_MHz": 0.186, "highest_NQR_line_MHz": 0.143}, "H2": {"Vzz_1e21_V_per_m2": 2.78, "asymmetry": 0.05, "isotope": "2H", "quadrupole_coupling_size_MHz": 0.192, "highest_NQR_line_MHz": 0.147}, "H3": {"Vzz_1e21_V_per_m2": 2.81, "asymmetry": 0.06, "isotope": "2H", "quadrupole_coupling_size_MHz": 0.194, "highest_NQR_line_MHz": 0.149}}}, "ground_state": {"method": "r²SCAN+rVV10", "program": "dft", "energy_above_hull_meV_per_atom": 533, "magnetic_order": "none"}, "notes_on_the_results": {"notes": ["By Löwdin's projections, N2's p orbital along the axis of Vzz holds 1.46 electrons, and the two across it 1.08 each on average; N4's p orbital along the axis of Vzz holds 1.47 electrons, and the two across it 1.06 each on average; N5's p orbital along the axis of Vzz holds 0.98 electrons, and the two across it 1.46 each on average. These counts move charge from anions to cations, so they compare only between sites with like neighbours, and to about 0.03 electron. In our tests such counts followed large changes of a gradient, but not always those of about 10%.", "Where the asymmetry is near 1, Vzz's sign and axis say little."]}, "run_times": {"this_property": ["r²SCAN+rVV10 single point with electric field gradients (56 atoms, 72 k-points): 24 s on 16 vCPUs (AMD EPYC).", "r²SCAN+rVV10 single point (56 atoms, 72 k-points): 38 s on 16 vCPUs (AMD EPYC).", "Together these used 17 vCPU-minutes."]}}